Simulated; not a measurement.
{"formula": "AgPb2IrO6", "space_group": "R3", "property": "plasma frequency and Fermi velocity", "method": {"name": "r²SCAN", "program": "The DFT code and BoltzTraP2 26.3.1", "known_error": "In our tests on 28 metals, its plasma frequencies missed the measured ones by 13% in the median and were mostly too high, most of all in the magnets Fe and FeSn, at 1.7 and 2.6 times the measured."}, "notes": ["BoltzTraP2 interpolated the bands from 1046 irreducible k-points. The sums over the Fermi surface are at 300 K, without spin–orbit coupling. The plasma frequency is Drude's, unscreened. All electrons are taken to have one mean free path λ, which isn't calculated. Correlations that make electrons heavier are left out.", "These are the figures of the magnetic order that is given, and can change much with that order.", "The remaining notes are on the crystal's structure and ground state.", "Without a U, r²SCAN can turn an insulating oxide or halide with moments into a metal.", "The magnetic orders were compared without spin–orbit coupling, which is strong on Ir, and can change which is lowest.", "r²SCAN can give a metal moments that are too large, or that the real one lacks, and can choose the wrong order."], "caution": "Some of these results are doubtful; see the notes after them.", "structure": {"cell": {"a": 5.741, "c": 14.878}, "sites": [["Ag", "3a", 0, 0, 0], ["Pb", "3a", 0, 0, 0.2214], ["Pb", "3a", 0, 0, 0.7417], ["Ir", "3a", 0, 0, 0.526], ["O", "9b", 0.0077, 0.7359, 0.6074], ["O", "9b", 0.0753, 0.3574, 0.1238]], "relaxed_in": "r²SCAN", "starting_structure": "a calculated one from the Alexandria database"}, "values": {"plasma_frequency_eV": 0.66, "rms_fermi_velocity_1e5_m_per_s": 1.23, "resistivity_times_mean_free_path_1e-16_ohm_m2": 157, "lowest_plasma_frequency_eV": 0.54, "highest_plasma_frequency_eV": 0.71, "resistivity_times_mean_free_path_along_best_axis_1e-16_ohm_m2": 138, "resistivity_times_mean_free_path_along_worst_axis_1e-16_ohm_m2": 217}, "ground_state": {"method": "r²SCAN", "program": "dft", "energy_above_hull_meV_per_atom": 67, "magnetic_order": "antiferromagnetic"}, "notes_on_the_results": {"notes": ["The plasma frequency is 0.71 eV in the ab plane and 0.54 along c, with a root mean square of 0.66. On their own k-mesh, these sums have 0.16 states per eV and atom at the Fermi level.", "The resistivity times λ is 138 × 10⁻¹⁶ Ω m² in the ab plane and 217 along c, with a harmonic mean of 157.", "In this method it has few carriers, whose number rests on a slight overlap of the bands, so these figures are only rough.", "The remaining notes are on the crystal's structure and ground state.", "Against the structure on which the magnetic orders were first compared, the lowest one's relaxation strains the crystal by up to 1.3%.", "Spin–orbit coupling takes the ground state's density of states at the Fermi level from 0.22 to 0.44 per eV per atom.", "Spin–orbit coupling takes the ground state's largest spin moment from 0.57 to 0.32 μB."]}, "run_times": {"this_property": ["r²SCAN single point with band energies, 8 runs (20 atoms, 392 k-points, spin-polarised): from 49 s (bands at 46 k-points) to 4.0 min (bands at 523 k-points) on 16 vCPUs (Intel Xeon), summing to 22 min.", "BoltzTraP2, band interpolation and Boltzmann transport, 4 runs (20 atoms, 10 bands): from 4 s (148 irreducible k-points) to 8 s (1,046 irreducible k-points) on 4 vCPUs (AMD EPYC), summing to 22 s.", "Together these used 6.0 vCPU-hours."]}}